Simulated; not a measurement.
{"formula": "Sr3MnSb2O9", "space_group": "P-3m1", "property": "Bader charges", "method": {"name": "r²SCAN+U (U = 1.7 eV on Mn), with Bader's analysis of the density", "program": "our DFT code", "known_error": "In our tests on over 100 crystals, our DFT code's and VASP's mean charges of an element differed by 0.01 e in the median, and by about 0.3 e at most, in perchlorates, where our DFT code's match a calculation with all the electrons."}, "notes": ["A Bader charge is not an oxidation state: in a salt it's usually smaller, and in an alloy it also counts how the atoms share the space.", "Our own script averages the atoms' charges, and gives any maximum of the density on a bond between two like atoms of a non-metal or metalloid to those atoms.", "Electrons between the atoms, as in an electride, count as an atom's unless the density has a maximum there.", "The values leave out spin–orbit coupling.", "The remaining notes are on the crystal's structure and ground state.", "A non-collinear magnetic order, of which none was calculated, may be lower.", "r²SCAN+U can choose the wrong magnetic order, or give one to a crystal that really has none."], "caution": "The crystal's structure or ground state is in some doubt; see the notes after the results.", "structure": {"cell": {"a": 5.695, "c": 7.021}, "sites": [["Sr", "1a", 0, 0, 0], ["Sr", "2d", "1/3", "2/3", 0.3489], ["Mn", "1b", 0, 0, 0.5], ["Sb", "2d", "1/3", "2/3", 0.8303], ["O", "3e", 0.5, 0, 0], ["O", "6i", 0.1704, 0.8296, 0.6778]], "relaxed_in": "r²SCAN+U (U = 1.7 eV on Mn)", "starting_structure": "a calculated one from the Alexandria database"}, "values": {"mean_charges_e": {"Sr": 1.65, "Mn": 1.61, "Sb": 3.05, "O": -1.41}, "mean_basin_volumes_Å3": {"Sr": 16.6, "Mn": 8.6, "Sb": 8.6, "O": 13.5}}, "ground_state": {"method": "r²SCAN+U", "program": "our DFT code", "energy_above_hull_meV_per_atom": 26, "magnetic_order": "antiferromagnetic"}, "notes_on_the_results": {"notes": ["The remaining notes are on the crystal's structure and ground state.", "The crystal comes out as a metal with its U, which suits insulators: a U favours moments, and an order of charges or orbitals that would open a gap can be missed."]}, "run_times": {"this_property": ["Our DFT code, r²SCAN+U single point with Bader charges (30 atoms, 240 k-points, spin-polarised): 1.9 min on 16 vCPUs (AMD EPYC)."]}}